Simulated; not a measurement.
{"formula": "C3H6NO5PZn", "space_group": "P2_1/c", "property": "orbital make-up of the electronic states", "method": {"name": "r²SCAN+rVV10, with Löwdin's projections of the states", "program": "our DFT code", "known_error": "In our tests on 61 crystals, our DFT code and VASP agreed within 0.05 eV on a centre and 1 point on a share nine times in ten, but another choice of orbitals often changes a share by 10 to 60% of itself, and typically moves a centre by 0.1 eV, or by 0.3 for an early metal's d and 0.7 for a metal's p."}, "notes": ["Our DFT code projects the states on free atoms' orbitals, made orthogonal by Löwdin's method, and our own script averages over energy, so counts and shares are approximate.", "A shell's centre is the mean energy of the middle 80% of its filled states, over all its element's atoms, and its marks are the means around their 10% and 90% points. Its count includes its share of the bonds, so a formally empty shell has one too.", "What a shell has below the lowest energy that is counted, as in the 2s bands of N, O and F, is left out, so its count can be short.", "In our tests against measurement (in arXiv:1505.05245 and arXiv:2007.11150), r²SCAN put the d states of Zn and Cd 1.6 to 3.2 eV too high.", "Energies are from the valence-band top, and states are counted down to −12 eV, or −17 for Zn 3d. A shell may have gaps between its marks, so its centre is a mean and needn't be a level. Weight in a distant band can pull a mark far out, and the centre too.", "The shares of the highest filled and the lowest empty state are means over any states that are degenerate with them. Those within 0.3 eV can differ, since a flatter band nearby can outweigh that state.", "The rest of the states lies in shells that aren't named, such as most elements' outer s, or in no orbital, as between the atoms. At the lowest empty state it is so large that the named shells are a poor description. Most metals' empty p shells aren't projected on, so their neighbours' counts and shares take in part of that weight.", "The remaining notes are on the crystal's structure and ground state.", "The gap in r²SCAN+rVV10 is typically 20 to 30% too narrow, by our tests."], "values": {"filled_shells": {"N 2p": {"electrons_per_atom": 4.0, "centre_eV": -7.05, "lower_mark_eV": -9.0, "upper_mark_eV": -4.0}, "H 1s": {"electrons_per_atom": 0.6, "centre_eV": -5.97, "lower_mark_eV": -9.7, "upper_mark_eV": -2.9}, "Zn 3d": {"electrons_per_atom": 9.9, "centre_eV": -3.73, "lower_mark_eV": -5.5, "upper_mark_eV": -1.6}, "C 2p": {"electrons_per_atom": 2.6, "centre_eV": -5.12, "lower_mark_eV": -9.0, "upper_mark_eV": -1.7}, "P 3p": {"electrons_per_atom": 1.3, "centre_eV": -4.98, "lower_mark_eV": -8.6, "upper_mark_eV": -2.3}, "O 2p": {"electrons_per_atom": 5.0, "centre_eV": -2.73, "lower_mark_eV": -6.8, "upper_mark_eV": -0.5}}, "shares_within_0.3_eV_of_the_valence_band_top_percent": {"O 2p": 80, "Zn 3d": 9, "C 2p": 6, "H 1s": 1, "N 2p": 1, "the rest": 3}, "shares_within_0.3_eV_of_the_conduction_band_bottom_percent": {"C 2p": 47, "O 2p": 31, "H 1s": 5, "P 3p": 1, "N 2p": 1, "the rest": 16}, "shares_of_the_highest_filled_state_percent": {"O 2p": 89, "Zn 3d": 9, "C 2p": 1, "the rest": 1}, "shares_of_the_lowest_empty_state_percent": {"H 1s": 21, "C 2p": 13, "O 2p": 6, "P 3p": 2, "the rest": 58}}, "structure": {"cell": {"a": 8.161, "b": 9.777, "c": 8.71, "beta": 108.97}, "sites": [["N", "4e", 0.192, 0.0482, 0.4317], ["H", "4e", 0.1233, 0.5311, 0.6186], ["H", "4e", 0.1063, 0.5328, 0.8933], ["H", "4e", 0.1516, 0.1048, 0.513], ["H", "4e", 0.2237, 0.1085, 0.0554], ["H", "4e", 0.3098, 0.2049, 0.3395], ["H", "4e", 0.3104, 0.0062, 0.4948], ["Zn", "4e", 0.346, 0.6864, 0.3577], ["C", "4e", 0.0319, 0.2125, 0.2215], ["C", "4e", 0.2015, 0.1339, 0.2933], ["C", "4e", 0.2285, 0.0438, 0.1595], ["P", "4e", 0.4342, 0.5464, 0.7207], ["O", "4e", 0.0328, 0.1831, 0.6397], ["O", "4e", 0.0978, 0.6594, 0.2519], ["O", "4e", 0.4415, 0.6341, 0.5801], ["O", "4e", 0.4232, 0.5608, 0.2254], ["O", "4e", 0.4401, 0.6323, 0.8697]], "relaxed_in": "r²SCAN+rVV10", "starting_structure": "a measured one from the Crystallography Open Database"}, "ground_state": {"method": "r²SCAN+rVV10", "program": "our DFT code", "energy_above_hull_meV_per_atom": 133, "magnetic_order": "none"}, "run_times": {"this_property": ["Our DFT code, r²SCAN+rVV10 single point with density of states (68 atoms, 36 k-points, 294-point k-mesh for the density of states): 1.9 min on 16 vCPUs (AMD EPYC)."]}}